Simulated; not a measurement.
{"formula": "CsRbAg2HfTe4", "space_group": "P2", "property": "Bader charges", "method": {"name": "r²SCAN+rVV10, with Bader's analysis of the density", "program": "our DFT code", "known_error": "In our tests on over 100 crystals, our DFT code's and VASP's mean charges of an element differed by 0.01 e in the median, and by about 0.3 e at most, in perchlorates, where our DFT code's match a calculation with all the electrons."}, "notes": ["A Bader charge is not an oxidation state: in a salt it's usually smaller, and in an alloy it also counts how the atoms share the space.", "Our own script averages the atoms' charges, and gives any maximum of the density on a bond between two like atoms of a non-metal or metalloid to those atoms.", "The values leave out spin–orbit coupling.", "The remaining notes are on the crystal's structure and ground state.", "r²SCAN+rVV10 puts Cu's and Ag's filled d levels too high, so such a compound's gap is typically 0.6 to 1.1 eV too narrow, and can close."], "values": {"mean_charges_e": {"Cs": 0.77, "Rb": 0.81, "Ag": 0.04, "Hf": 1.72, "Te": -0.85}, "mean_basin_volumes_Å3": {"Cs": 38.2, "Rb": 30.6, "Ag": 24.5, "Hf": 16.7, "Te": 45.6}}, "structure": {"cell": {"a": 6.509, "b": 6.496, "c": 8.128, "beta": 112.74}, "sites": [["Cs", "1a", 0, 0, 0], ["Rb", "1c", 0.5, 0.4831, 0], ["Ag", "1b", 0, 0.7407, 0.5], ["Ag", "1d", 0.5, 0.2389, 0.5], ["Hf", "1d", 0.5, 0.7377, 0.5], ["Te", "2e", 0.1542, 0.4981, 0.2846], ["Te", "2e", 0.365, 0.9779, 0.7165]], "relaxed_in": "r²SCAN+rVV10", "starting_structure": "a calculated one from the Open Quantum Materials Database"}, "ground_state": {"method": "r²SCAN+rVV10", "program": "our DFT code", "energy_above_hull_meV_per_atom": 2, "magnetic_order": "none"}, "run_times": {"this_property": ["Our DFT code, r²SCAN+rVV10 single point with Bader charges (9 atoms, 120 k-points): 1.7 min on 4 vCPUs (Intel Xeon)."]}}